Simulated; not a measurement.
{"formula": "KNa2Ni2O4", "space_group": "P2_1/c", "property": "relaxed structure and formation energy", "method": {"name": "r²SCAN+U (U = 2.4 eV on Ni)", "program": "dft", "known_error": "On oxides and halides with a U in our tests, it missed measured formation enthalpies by 0.03 eV per atom and volumes by 1% on average. Its competing phases and elements may have used any of our builds. Put on one zero, their energies agreed within 0.13 meV per atom in nine of ten, but about one magnetic run in fifty ended in another state."}, "notes": ["A learned potential took the relaxation's first steps, and DFT finished it. No distortion of lower symmetry was looked for, except any that an order of spins or orbitals brings, so the crystal may be unstable against one.", "The hull is built from a list of measured and predicted phases of these elements, in the same method. Most of those were relaxed by a learned potential and then loosely by DFT, which in a few left the potential's cell as it was.", "The energies of the metals with a U, and of O₂, F₂ and Cl₂, each have a shift that is fitted to measured formation enthalpies.", "A label such as Na1 counts that element's sites, in the structure's order.", "The formation energy is relative to bcc K, bcc Na, Ni's fitted energy and O₂'s fitted energy.", "Our list of phases has no other structure of this formula, so none was compared.", "In our tests on oxides, the gap in r²SCAN with a U missed measured ones by 0.5 eV on average, and was about as often too wide as too narrow.", "r²SCAN+U can choose the wrong magnetic order, or give one to a crystal that really has none."], "caution": "Some of these results are doubtful; see the notes after them.", "values": {"formation_energy_eV_per_atom": -1.334, "energy_above_hull_meV_per_atom": 12, "band_gap_eV": 1.01, "gap_is_direct": false, "least_direct_gap_eV": 1.03, "density_g_per_cm3": 3.55, "volume_Å3_per_atom": 13.85, "magnetic_order": "ferromagnetic", "kind_of_order_is_decided_in_this_method": false, "net_moment_μB_per_formula_unit": 1.0, "dimensions_of_bonding": 3, "is_polar": false, "nearest_neighbours_Å": {"Ni–O": 1.78, "Na–O": 2.29, "K–O": 2.65}, "neighbours": {"K": "6 O at 2.65 to 2.94 Å, 1 Na at 2.91 Å and 1 Ni at 2.95 Å", "Na1": "5 O at 2.37 to 2.49 Å", "Na2": "5 O at 2.29 to 2.37 Å [distorted NaO₅ square pyramid]", "Ni1": "4 O (2 at 1.86, 1 at 1.87 and 1 at 1.88 Å) [NiO₄ square, angles 83 to 100°]", "Ni2": "4 O (2 at 1.78, 1 at 1.86 and 1 at 1.87 Å) [NiO₄ square, angles 86 to 95°]", "O1 and O2": "2 Ni at 1.86 to 1.88 Å (92 to 93° apart), 3 Na at 2.29 to 2.46 Å and 1 K at 2.76 to 2.77 Å", "O3 and O4": "2 Ni at 1.78 to 1.86 Å (96 to 97° apart), 2 Na at 2.32 to 2.49 Å and 2 K at 2.65 to 2.94 Å"}, "shortest_distances_of_other_pairs_Å": {"Ni–Ni": 2.71, "Na–Ni": 2.89, "Na–Na": 3.0, "K–K": 3.37}, "lowest_mixture_of_other_formulas": [{"formula": "Na2NiO2", "space_group": "Cmc2_1", "share_of_atoms": 0.37, "formation_energy_eV_per_atom": -1.354, "structure_is_from": "the Materials Project"}, {"formula": "K3Ni2O4", "space_group": "P2_1/m", "share_of_atoms": 0.333, "formation_energy_eV_per_atom": -1.326, "structure_is_from": "the Materials Project"}, {"formula": "NaNiO2", "space_group": "C2/m", "share_of_atoms": 0.296, "formation_energy_eV_per_atom": -1.359, "structure_is_from": "the Materials Project"}], "energy_above_that_mixture_meV_per_atom": 12}, "structure": {"cell": {"a": 5.7, "b": 10.695, "c": 9.013, "beta": 114.81}, "sites": [["K", "4e", 0.1737, 0.1105, 0.4574], ["Na", "4e", 0.1127, 0.7007, 0.3753], ["Na", "4e", 0.1144, 0.0792, 0.8946], ["Ni", "4e", 0.4573, 0.5833, 0.6976], ["Ni", "4e", 0.4934, 0.6658, 0.2391], ["O", "4e", 0.2247, 0.7169, 0.6589], ["O", "4e", 0.2364, 0.0509, 0.1786], ["O", "4e", 0.2947, 0.5417, 0.2516], ["O", "4e", 0.3048, 0.2108, 0.7716]], "relaxed_in": "r²SCAN+U (U = 2.4 eV on Ni)", "before_relaxation": {"source": "a calculated one from the Materials Project", "space_group": "P2_1/c", "cell": {"a": 5.821, "b": 11.167, "c": 9.08, "beta": 114.3}, "sites": [["K", "4e", 0.1678, 0.1119, 0.4533], ["Na", "4e", 0.1081, 0.7027, 0.3746], ["Na", "4e", 0.1095, 0.0795, 0.8912], ["Ni", "4e", 0.4545, 0.5823, 0.6963], ["Ni", "4e", 0.4939, 0.6669, 0.2405], ["O", "4e", 0.2267, 0.7209, 0.6605], ["O", "4e", 0.2377, 0.056, 0.1785], ["O", "4e", 0.2888, 0.5479, 0.2509], ["O", "4e", 0.2989, 0.2146, 0.7691]]}}, "notes_on_the_results": {"notes": ["Another state ties with parallel spins, which are shown by convention.", "The lowest orders that were compared lie within 1 meV per magnetic atom of each other, so in this method the crystal would order only below about 10 K, if at all, unless other pairs of spins couple more strongly.", "Through its 5 O, Na1 shares edges with 3 Na and 2 Ni, and corners with 2 Na (Na–O–Na 147°) and 6 Ni. Through its 5 O, Na2 shares edges with 4 Na and 2 Ni, and corners with 6 Ni. Through its 4 O, each Ni shares edges with 2 Na and 2 Ni, and corners with 6 Na. That count leaves out K.", "The relaxed crystal is itself among the listed phases, one from the Materials Project, and the Materials Project or the COD lists a sample in its space group.", "The magnetic order is undecided, since the lowest states are too close to rank with confidence.", "Occupations of the d shells' natural orbitals, out of 1 for each spin, with U = 2.4 eV on Ni: Ni1, majority 1.00 × 2, 0.99, 0.92, 0.38 and minority 1.00, 0.98, 0.95, 0.92, 0.37; Ni2, majority 1.00 × 3, 0.95, 0.55 and minority 1.00 × 2, 0.95, 0.44, 0.36.", "The electrons with a U may settle in several states, and this is the lowest that a search found in this cell.", "The band gap is indirect, from a point near k = (0.5, 0.33, 0) to the zone-boundary point k = (0.5, 0, 0). At their nearest, the two edges' k-points lie 0.20 Å⁻¹ apart. Both edges of the gap belong to the minority spin. The least direct gap within one spin lies at a point near k = (0.39, 0.28, 0.21). Here k is in the reciprocal axes of the conventional cell."]}, "run_times": {"relaxation_and_ground_state": ["The learned potential PET-OMat, first guess at the structure, which DFT may not use (36 atoms): 10 s on 4 vCPUs (Intel Xeon).", "r²SCAN+U single point, 30 runs (spin-polarised): from 16 s (36 atoms, 24 k-points, light settings) to 2.6 min (36 atoms, 96 k-points) on 16 vCPUs (AMD EPYC), summing to 23 min.", "r²SCAN+U single point, 3 runs (36 atoms, light settings): from 17 s (20 k-points) to 37 s (12 k-points, spin-polarised) on 4 vCPUs (AMD EPYC), summing to 87 s.", "r²SCAN+U search for the lowest filling of the orbitals, 3 runs (36 atoms, 6 k-points, spin-polarised, light settings): 67 s to 18 min each on 4 vCPUs (AMD EPYC), summing to 32 min.", "r²SCAN+U relaxation, 3 runs (36 atoms, spin-polarised): from 34 s (20 k-points, 6 steps) to 2.0 min (84 k-points, 8 steps) on 16 vCPUs (AMD EPYC), summing to 3.3 min.", "r²SCAN+U single point with band energies, 2 runs (36 atoms, 96 k-points, spin-polarised): 1.7 min (bands at 56 k-points) and 1.8 min (bands at 80 k-points) on 16 vCPUs (AMD EPYC).", "Together these used 10 vCPU-hours."]}}